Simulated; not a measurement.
{"formula": "SrRh2Si", "space_group": "P6_3/mmc", "property": "electric field gradients and quadrupole couplings", "method": {"name": "r²SCAN", "program": "dft", "known_error": "In our tests on 74 crystals, 83 quadrupole couplings of various elements lay typically 10% from the measured ones, and within 25% four times in five, though small ones can be far off."}, "notes": ["The gradients are for atoms at rest. Vzz is the tensor's principal value of largest size. A coupling is the size of eQVzz/h, for the isotope's tabulated quadrupole moment Q (Stone, IAEA, INDC(NDS)-0833, 2021). A site's number counts its element's sites in the structure's order."], "caution": "Some of these results are doubtful; see the notes after them.", "structure": {"cell": {"a": 5.738, "c": 14.96}, "sites": [["Sr", "2c", "1/3", "2/3", 0.25], ["Sr", "4f", "1/3", "2/3", 0.0389], ["Rh", "12k", 0.1631, 0.3262, 0.6368], ["Si", "2a", 0, 0, 0], ["Si", "2b", 0, 0, 0.25], ["Si", "2d", "1/3", "2/3", 0.75]], "relaxed_in": "r²SCAN", "starting_structure": "a guess, made by putting other elements into another crystal's structure, and relaxing or resizing it with learned potentials"}, "values": {"sites": {"Sr1": {"Vzz_1e21_V_per_m2": 11.8, "asymmetry": 0.0, "Vzz_axis": "along c (towards a neighbouring Sr)", "isotope": "87Sr", "quadrupole_coupling_size_MHz": 87.4, "highest_NQR_line_MHz": 14.6}, "Sr2": {"Vzz_1e21_V_per_m2": 3.59, "asymmetry": 0.0, "Vzz_axis": "along c (towards a neighbouring Sr)", "isotope": "87Sr", "quadrupole_coupling_size_MHz": 26.5, "highest_NQR_line_MHz": 4.41}, "Rh": {"Vzz_1e21_V_per_m2": -7.43, "asymmetry": 0.87}, "Si1": {"Vzz_1e21_V_per_m2": -1.94, "asymmetry": 0.0}, "Si2": {"Vzz_1e21_V_per_m2": -3.0, "asymmetry": 0.0}, "Si3": {"Vzz_1e21_V_per_m2": -2.98, "asymmetry": 0.0}}}, "ground_state": {"method": "r²SCAN", "program": "dft", "energy_above_hull_meV_per_atom": 10, "magnetic_order": "none"}, "notes_on_the_results": {"notes": ["At Rh, Si1, Si2 and Si3, a coarser mesh of k-points may change the gradient by up to a quarter, or by 0.04 × 10²¹ V/m² where it is small.", "Where the asymmetry is near 1, Vzz's sign and axis say little."]}, "run_times": {"this_property": ["r²SCAN single point with electric field gradients, 2 runs (24 atoms): 16 s (324 k-points) and 20 s (605 k-points) on 16 vCPUs (Intel Xeon)."]}}